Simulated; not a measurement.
{"formula": "Rh2PtCu", "space_group": "R3m", "property": "orbital make-up of the electronic states", "method": {"name": "r²SCAN, with Löwdin's projections of the states", "program": "our DFT code", "known_error": "In our tests on 61 crystals, our DFT code and VASP agreed within 0.05 eV on a centre and 1 point on a share nine times in ten, but another choice of orbitals often changes a share by 10 to 60% of itself, and typically moves a centre by 0.1 eV, or by 0.3 for an early metal's d and 0.7 for a metal's p."}, "notes": ["Our DFT code projects the states on free atoms' orbitals, made orthogonal by Löwdin's method, and our own script averages over energy, so counts and shares are approximate.", "A shell's centre is the mean energy of the middle 80% of its filled states, over all its element's atoms, and its marks are the means around their 10% and 90% points. Its count includes its share of the bonds, so a formally empty shell has one too.", "Energies are from the Fermi level, and states are counted down to −12 eV. A shell may have gaps between its marks, so its centre is a mean and needn't be a level. Weight in a distant band can pull a mark far out, and the centre too.", "Densities of states are of both spins, and are converged to about 5%, except beside narrow peaks and in dips. Those at the Fermi level are averaged over about 0.1 eV, so beside a steep edge they take in its tail.", "The rest of the states lies in shells that aren't named, such as most elements' outer s, or in no orbital, as between the atoms. Most metals' empty p shells aren't projected on, so their neighbours' counts and shares take in part of that weight.", "These states are calculated without spin–orbit coupling, which would split Pt 5d."], "values": {"filled_shells": {"Rh 4d": {"electrons_per_atom": 8.2, "centre_eV": -2.99, "lower_mark_eV": -5.4, "upper_mark_eV": -0.6}, "Pt 5d": {"electrons_per_atom": 9.0, "centre_eV": -3.73, "lower_mark_eV": -6.3, "upper_mark_eV": -1.0}, "Cu 3d": {"electrons_per_atom": 9.7, "centre_eV": -2.58, "lower_mark_eV": -4.2, "upper_mark_eV": -1.3}}, "states_at_the_fermi_level_per_eV_per_atom": 1.25, "mean_states_per_eV_per_atom_in_ranges_from_the_fermi_level": {"−1.5 to 0 eV": 1.23, "−0.3 to 0 eV": 1.05, "0 to 0.3 eV": 1.34, "0 to 1.5 eV": 0.69}, "shares_at_the_fermi_level_percent": {"Rh 4d": 69, "Pt 5d": 18, "Cu 3d": 7, "the rest": 6}, "states_at_the_fermi_level_per_eV_per_atom_of_its_element": {"Rh 4d": 1.72, "Pt 5d": 0.91, "Cu 3d": 0.35}}, "structure": {"cell": {"a": 2.699, "c": 26.046}, "sites": [["Rh", "3a", 0, 0, 0], ["Rh", "3a", 0, 0, 0.2513], ["Pt", "3a", 0, 0, 0.496], ["Cu", "3a", 0, 0, 0.7472]], "relaxed_in": "r²SCAN", "starting_structure": "a calculated one from the Alexandria database"}, "ground_state": {"method": "r²SCAN", "program": "our DFT code", "energy_above_hull_meV_per_atom": 73, "magnetic_order": "none"}, "notes_on_the_results": {"notes": ["Within 1.5 eV of the Fermi level the density of states, per eV and atom and averaged over about 0.1 eV, is highest (1.66) at −1.35 eV. Within 1.5 eV of the Fermi level it is lowest (0.27) at the upper end of that range."]}, "run_times": {"this_property": ["Our DFT code, r²SCAN single point with density of states (4 atoms, 15×15×15 k-mesh, 28×28×28 k-mesh for the density of states): 53 s on 16 vCPUs (Intel Xeon)."]}}